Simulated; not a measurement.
{"formula": "HfNiRu2B", "space_group": "P4/mmm", "property": "plasma frequency and Fermi velocity", "method": {"name": "r²SCAN", "program": "The DFT code and BoltzTraP2 26.3.1", "known_error": "In our tests on 28 metals, its plasma frequencies missed the measured ones by 13% in the median and were mostly too high, most of all in the magnets Fe and FeSn, at 1.7 and 2.6 times the measured."}, "notes": ["BoltzTraP2 interpolated the bands from 273 irreducible k-points. The sums over the Fermi surface are at 300 K, without spin–orbit coupling. The plasma frequency is Drude's, unscreened. All electrons are taken to have one mean free path λ, which isn't calculated. Correlations that make electrons heavier are left out.", "These are the figures of the magnetic order that is given, and can change much with that order."], "caution": "The crystal's structure or ground state is in some doubt; see the notes after the results.", "structure": {"cell": {"a": 4.124, "c": 3.826}, "sites": [["Hf", "1a", 0, 0, 0], ["Ni", "1c", 0.5, 0.5, 0], ["Ru", "2e", 0, 0.5, 0.5], ["B", "1d", 0.5, 0.5, 0.5]], "relaxed_in": "r²SCAN", "starting_structure": "a calculated one from the Alexandria database"}, "values": {"plasma_frequency_eV": 3.01, "rms_fermi_velocity_1e5_m_per_s": 4.45, "resistivity_times_mean_free_path_1e-16_ohm_m2": 26.0, "lowest_plasma_frequency_eV": 1.84, "highest_plasma_frequency_eV": 3.45, "resistivity_times_mean_free_path_along_best_axis_1e-16_ohm_m2": 20.2, "resistivity_times_mean_free_path_along_worst_axis_1e-16_ohm_m2": 61.0, "spin_polarisation_of_current_percent": -55}, "ground_state": {"method": "r²SCAN", "program": "dft", "energy_above_hull_meV_per_atom": 35, "magnetic_order": "ferromagnetic"}, "notes_on_the_results": {"notes": ["The plasma frequency is 3.45 eV in the ab plane and 1.84 along c, with a root mean square of 3.01.", "The resistivity times λ is 20.2 × 10⁻¹⁶ Ω m² in the ab plane and 61.0 along c, with a harmonic mean of 26.0.", "The mean plasma frequency is 1.43 eV for the majority spin and 2.65 eV for the minority spin, which add in squares. In these sums the two spins have 0.03 and 0.19 states per eV and atom, with root-mean-square velocities of 5.49 and 4.24 × 10⁵ m/s. With one relaxation time, the current's spin polarisation is 55%, in favour of the minority spin.", "The remaining notes are on the crystal's structure and ground state.", "DFT often gives a metal weak moments that the real one lacks, so this one's may not be real."]}, "run_times": {"this_property": ["r²SCAN single point with band energies (5 atoms, 1,458 k-points, bands at 115 k-points, spin-polarised): 29 s on 4 vCPUs (Intel Xeon).", "r²SCAN single point with band energies, 2 runs (5 atoms, 1,458 k-points, spin-polarised): 7 s (bands at 273 k-points) and 11 s (bands at 320 k-points) on 16 vCPUs (AMD EPYC).", "BoltzTraP2, band interpolation and Boltzmann transport, 2 runs (5 atoms, 10 bands): 10 s (273 irreducible k-points) and 11 s (115 irreducible k-points) on 4 vCPUs (AMD EPYC).", "Together these used 8.1 vCPU-minutes."]}}